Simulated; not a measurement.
{"formula": "Rb2NaPbCl5", "space_group": "Cmc2_1", "property": "relaxed structure and formation energy", "method": {"name": "r²SCAN+rVV10", "program": "dft"}, "notes": ["DFT took every step of the relaxation. No distortion of lower symmetry was looked for, except any that an order of spins or orbitals brings, so the crystal may be unstable against one.", "The values with spin–orbit coupling rest on a further run, with no atom moved. All the others leave it out. In our tests on four compounds of Pb, formation energies lay 0.12 eV per atom below measured enthalpies on average without the coupling, and 0.03 below with it.", "The hull is built from a list of measured and predicted phases of these elements, in the same method. Most of those were relaxed by a learned potential and then loosely by DFT, which in a few left the potential's cell as it was.", "Without spin–orbit coupling, which lowers free atoms of Tl, Pb, Bi and Po, the cohesive energy is too high.", "A label such as Rb1 counts that element's sites, in the structure's order.", "The formation energy is relative to bcc Rb, bcc Na, fcc Pb and Cl₂ molecules.", "Our list of phases has no other structure of this formula, so none was compared.", "Without spin–orbit coupling, the gap in r²SCAN+rVV10 of a halide of Tl or Pb is typically about 10% too narrow.", "With spin–orbit coupling a gap in r²SCAN+rVV10 is usually too narrow, so it needn't be nearer the real one than the gap without."], "caution": "Some of these results are doubtful; see the notes after them.", "values": {"formation_energy_eV_per_atom": -1.961, "energy_above_hull_meV_per_atom": 37, "cohesive_energy_eV_per_atom": 3.34, "band_gap_eV": 3.78, "gap_is_direct": false, "least_direct_gap_eV": 3.95, "density_g_per_cm3": 3.58, "volume_Å3_per_atom": 29.85, "magnetic_order": "none", "formation_energy_with_spin_orbit_eV_per_atom": -1.926, "band_gap_with_spin_orbit_eV": 3.28, "least_direct_gap_with_spin_orbit_eV": 3.46, "dimensions_of_bonding": 3, "is_polar": true, "nearest_neighbours_Å": {"Na–Cl": 2.61, "Pb–Cl": 2.81, "Rb–Cl": 3.19}, "neighbours": {"Rb1": "8 Cl at 3.19 to 3.73 Å", "Rb2": "8 Cl at 3.22 to 3.45 Å", "Na": "5 Cl (3 at 2.61, 1 at 2.77 and 1 at 3.54 Å) [1 more Cl at 3.95 Å]", "Pb": "6 Cl (1 at 2.81, 2 at 2.92 and 3 at 2.93 Å) [PbCl₆ octahedron, angles 82 to 98°]", "Cl1": "2 Na at 2.61 Å, 1 Pb at 2.81 Å and 2 Rb at 3.44 and 3.73 Å", "Cl2": "2 Pb at 2.92 Å (98° apart) and 3 Rb (1 at 3.28 and 2 at 3.37 Å)", "Cl3": "2 Pb at 2.93 Å (98° apart), 3 Rb (1 at 3.45 and 2 at 3.51 Å) and 1 Na at 3.54 Å", "Cl4": "1 Na at 2.77 Å, 1 Pb at 2.93 Å and 4 Rb (2 at 3.37 and 2 at 3.44 Å)", "Cl5": "1 Na at 2.61 Å and 4 Rb (2 at 3.19 and 2 at 3.22 Å)"}, "lowest_mixture_of_other_formulas": [{"formula": "Rb3PbCl5", "space_group": "Pnma", "share_of_atoms": 0.6, "formation_energy_eV_per_atom": -2.031, "structure_is_from": "the Materials Project"}, {"formula": "NaCl", "space_group": "Fm-3m", "share_of_atoms": 0.222, "formation_energy_eV_per_atom": -2.147, "structure_is_from": "the Materials Project"}, {"formula": "RbPb2Cl5", "space_group": "P2_1/c", "share_of_atoms": 0.178, "formation_energy_eV_per_atom": -1.698, "structure_is_by_analogy": true}], "energy_above_that_mixture_meV_per_atom": 37, "lower_form_from_a_second_start": {"space_group": "Cmcm", "cell": {"a": 4.535, "b": 19.753, "c": 11.689}, "sites": [["Rb", "8f", 0, 0.3842, 0.0379], ["Na", "4c", 0, 0.013, 0.25], ["Pb", "4c", 0, 0.7251, 0.25], ["Cl", "4a", 0, 0, 0], ["Cl", "4c", 0, 0.5815, 0.25], ["Cl", "4c", 0, 0.8735, 0.25], ["Cl", "8f", 0, 0.2129, 0.0951]]}}, "structure": {"cell": {"a": 4.419, "b": 18.653, "c": 13.033}, "sites": [["Rb", "4a", 0, 0.1067, 0], ["Rb", "4a", 0, 0.128, 0.3945], ["Na", "4a", 0, 0.4824, 0.224], ["Pb", "4a", 0, 0.2141, 0.6862], ["Cl", "4a", 0, 0.0665, 0.6432], ["Cl", "4a", 0, 0.2806, 0.0398], ["Cl", "4a", 0, 0.3076, 0.3304], ["Cl", "4a", 0, 0.3709, 0.6925], ["Cl", "4a", 0, 0.4962, 0.9217]], "relaxed_in": "r²SCAN+rVV10", "before_relaxation": {"source": "a calculated one from the Alexandria database", "space_group": "Cmc2_1", "cell": {"a": 4.465, "b": 18.463, "c": 14.501}, "sites": [["Rb", "4a", 0, 0.0916, 0], ["Rb", "4a", 0, 0.1317, 0.3672], ["Na", "4a", 0, 0.4654, 0.2162], ["Pb", "4a", 0, 0.219, 0.6465], ["Cl", "4a", 0, 0.0655, 0.6195], ["Cl", "4a", 0, 0.2718, 0.0095], ["Cl", "4a", 0, 0.3051, 0.274], ["Cl", "4a", 0, 0.3759, 0.6748], ["Cl", "4a", 0, 0.4975, 0.8918]]}}, "notes_on_the_results": {"notes": ["The crystal's relaxation moved far from the starting structure.", "Through its 5 Cl, Na shares edges with 2 Pb, and corners with 2 Na (Na–Cl–Na 116°) and 1 Pb. Through its 6 Cl, Pb shares edges with 2 Na and 2 Pb, and a corner with 1 Na. That count leaves out Rb.", "Started from a learned potential's guess instead, DFT relaxes the crystal into another form, with space group Cmcm and 29.09 Å³ per atom, which is 5 meV per atom lower, and which the energy above the hull doesn't count.", "Neighbours in that form: Rb has 8 Cl at 3.25 to 3.45 Å. Na has 5 Cl (2 at 2.64, 1 at 2.76 and 2 at 2.93 Å) [NaCl₅ trigonal bipyramid]. Pb has 6 Cl (1 at 2.84, 4 at 2.91 and 1 at 2.93 Å) [PbCl₆ octahedron, angles 77 to 102°]. Cl1 has 2 Na at 2.93 Å (180° apart) and 4 Rb at 3.25 Å. Cl2 has 2 Na at 2.64 Å, 1 Pb at 2.84 Å and 2 Rb at 3.43 Å. Cl3 has 1 Na at 2.76 Å, 1 Pb at 2.93 Å and 4 Rb at 3.37 Å. Cl4 has 2 Pb at 2.91 Å (102° apart) and 3 Rb (2 at 3.35 and 1 at 3.45 Å). The shortest Rb–Pb distance is 4.00 Å.", "The other values and the later notes are of the crystal, and not of that form.", "No moments survive from a start with parallel spins.", "The band gap is indirect, from a point near k = (0.33, 1, 0) to Γ. The least direct gap lies at the zone-boundary point k = (0, 1, 0). Here k is in the reciprocal axes of the conventional cell."], "on_the_method": {"known_error": "On compounds with a large volume per atom in our tests, it missed measured formation enthalpies by 0.06 eV per atom and volumes by 1.7% on average. Its competing phases and elements may have used any of our builds. Put on one zero, their energies agreed within 0.13 meV per atom in nine of ten, but about one magnetic run in fifty ended in another state."}}, "run_times": {"relaxation_and_ground_state": ["The learned potential PET-MAD, first guess at the structure, which DFT may not use (18 atoms): 21 s on 4 vCPUs (AMD EPYC).", "r²SCAN+rVV10 single point, 3 runs (18 atoms, 20 k-points): from 22 s to 59 s (spin-polarised) on 4 vCPUs (Intel Xeon), summing to 2.2 min.", "r²SCAN+rVV10 single point (18 atoms, 80 k-points): 11 s on 16 vCPUs (Intel Xeon).", "r²SCAN+rVV10 relaxation, 6 runs (18 atoms): from 8 s (20 k-points, 2 steps) to 29 s (20 k-points, 11 steps) on 16 vCPUs (Intel Xeon), summing to 1.9 min.", "r²SCAN+rVV10 single point with band energies, 2 runs (18 atoms, 20 k-points): 11 s (bands at 18 k-points) and 29 s (bands at 48 k-points) on 16 vCPUs (Intel Xeon).", "r²SCAN+rVV10 single point with band energies (18 atoms, 20 k-points, bands at 10 k-points): 34 s on 4 vCPUs (Intel Xeon).", "r²SCAN+rVV10+SOC single point with band energies, 2 runs (18 atoms, 20 k-points): 28 s (with a search for the band edges over many further k-points) and 29 s (bands at 13 k-points) on 16 vCPUs (Intel Xeon).", "Together these used 71 vCPU-minutes."]}}